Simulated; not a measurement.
{"formula": "Co3FeS4", "space_group": "P-43m", "property": "magnetic moments under pressure", "method": {"name": "r²SCAN, from cells of slightly less and more volume with the shape and atoms relaxed, at 0 K", "program": "dft", "known_error": "In our tests of r²SCAN on three strongly magnetic metals, the net moment's fall with pressure was within 12% of the measured one in two of them, but three times too small in YFe₂, and in 29 crystals whose d ln m/d ln V was 1 or more, another meta-GGA found no magnetic order in half, and typically differed by a factor of two in the rest."}, "notes": ["The remaining notes are on the crystal's structure and ground state.", "Without a U, r²SCAN can turn an insulating sulfide or selenide with moments into a metal, as r²SCAN did GaV₄S₈ in our tests, though most such metals had no gap in HSE06 either.", "r²SCAN can give a metal moments that are too large, or that the real one lacks, and can choose the wrong order."], "structure": {"cell": {"a": 5.256}, "sites": [["Co", "3c", 0, 0.5, 0.5], ["Fe", "1b", 0.5, 0.5, 0.5], ["S", "4e", 0.2546, 0.2546, 0.2546]], "relaxed_in": "r²SCAN", "starting_structure": "a calculated one from the Alexandria database"}, "values": {"log_moment_slope_with_log_volume": 0.62, "hydrostatic_bulk_modulus_GPa": 44.3}, "ground_state": {"method": "r²SCAN", "program": "dft", "energy_above_hull_meV_per_atom": 77, "magnetic_order": "ferrimagnetic"}, "notes_on_the_results": {"notes": ["With 2% less and more volume (steps of 0.02 in ln V), and the shape and atoms relaxed, in the same magnetic order, the pressure changes by +0.92 and −0.85 GPa, which is a bulk modulus of 44.3 GPa.", "The integral of the spin density's size, which is 1.17 μB per atom, changes by −1.26% when squeezed and by +1.22% when stretched, so d ln m/d ln V is 0.62. The net moment doesn't change."]}, "run_times": {"this_property": ["r²SCAN relaxation in a fixed cell, 3 runs (8 atoms, 686 k-points, spin-polarised): from 6 s (1 step) to 14 s (3 steps) on 16 vCPUs, summing to 30 s."]}}